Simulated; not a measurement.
{"title": "The residual resistivity of Al5Mo (space group R-3c) with Mo on sites of Al, 6.2 for each 100 of all its sites, which is 8% of its Al sites", "composition, at.%": {"Al": 77.1, "Mo": 22.9}, "the perfect crystal": "Al5Mo (space group R-3c), R-3c (167)", "series": ["The residual resistivity of Al5Mo (space group R-3c) with Mo on sites of Al", "The residual resistivity of Al5Mo (space group R-3c) with defects, about 6 for each 100 of all the crystal's sites", "The residual resistivity of aluminides with the other element on sites of Al, about 6 for each 100 of all the crystal's sites"], "method": "The Kubo–Greenwood formula, summed by our own script on the levels and velocities of plane-wave PAW DFT in VASP 6.6.1, in r²SCAN, PBEsol and LDA, all on structures that PBEsol relaxed at 400 eV on 2×2×2 k-points. Each method has one self-consistent run on each cell, on 8 other inequivalent k-points, at 400 eV, with a Gaussian smearing of 0.1 eV and the PBE PAW datasets Al and Mo. The runs have no spin, and no moments were tried. A periodic cell conducts perfectly by itself, so each one's conductivity, as a mean over directions, was summed with an added scattering rate η of 0.1 to 0.5 eV (a Lorentzian's half width), and fitted to 1/(ρ + aη) + cη. The result is the cells' mean ρ, and the extrapolation is our own. The atoms are at rest, so it leaves out phonons, as well as grain boundaries, surfaces, spin–orbit coupling and localisation beyond the cell.", "structures found by": "Three supercells of different shapes each had 160 Al and 32 Mo sites. In each, 12 random Al atoms were replaced by Mo. Each cell was shaken and relaxed on the learned potential PET-MAD, and PBEsol then relaxed its atoms and its cell. The disorder is frozen in, and wasn't annealed. We didn't calculate whether the crystal would hold so much, or would hold it in this form, so a real film may instead have other defects, clusters or a second phase.", "our tests": "We compared about 680 of our results with about 3 defects for each 100 sites, in PBEsol, with the dilute limit by another method and program, which they needn't match exactly. In hosts with ample carriers, about 530 defects with no spin gave a median of 0.99 times that limit, with four fifths between 0.78 and 1.22 times, and all between 0.3 and 2.5. Another 70 weak scatterers, whose limit is under 5 µΩ·cm, gave 0.8 to 2.3 times, and 34 that were run with spin 0.2 to 1.9. In semimetals and other hosts with few carriers, 46 gave 0.1 to 3.3 times. That leaves out the cases that we call unresolved and ten whose guests lay in another place, and no larger amount was compared. The functionals share these errors, so their spread is no bound on them.", "lab check": "This method narrowly passed its lab check on crystals. r²SCAN (or PBEsol, for three with moments) was off by a factor of 1.32 on average, where our limit for passing is 1.35, against the measured residual resistivities of 21 crystals with 2 to 26% of vacancies or solutes. It gave 0.6 to 1.3 times the measured value, but 3.5 times for one nitride whose perfect crystal is unstable. It put in the right order all ten pairs that differ only in amount, and whose measured values differ by over 20%. None had interstitials or exchanged atoms, and none was of NiAl, TiN, Ru, Mo, Rh or Ir.", "doubts": ["Some of these results are doubtful; see the notes after them."], "results": {"r²SCAN": {"the residual resistivity, in µΩ·cm": 313, "the same from each cell alone, µΩ·cm": [280, 302, 357], "the same from η of 0.2 to 0.6 eV, µΩ·cm": 302, "the same for the perfect crystal, which should give zero, µΩ·cm": 1.4, "states at the Fermi level, per eV and atom": 0.29, "the perfect crystal's states there": 0.25}, "PBEsol": {"the residual resistivity, in µΩ·cm": 302, "the same from each cell alone, µΩ·cm": [269, 293, 343], "the same from η of 0.2 to 0.6 eV, µΩ·cm": 290, "the same for the perfect crystal, which should give zero, µΩ·cm": 1.6, "states at the Fermi level, per eV and atom": 0.32, "the perfect crystal's states there": 0.26}, "LDA": {"the residual resistivity, in µΩ·cm": 300, "the same from each cell alone, µΩ·cm": [268, 292, 341], "the same from η of 0.2 to 0.6 eV, µΩ·cm": 289, "the same for the perfect crystal, which should give zero, µΩ·cm": 1.6, "states at the Fermi level, per eV and atom": 0.32, "the perfect crystal's states there": 0.26}}, "the methods' range, as % of their mean": 4, "the resistivity over the number of defects for each 100 of all the sites, µΩ·cm": {"r²SCAN": 50, "PBEsol": 48, "LDA": 48}, "each element's rough share of the states at the Fermi level within the atoms' spheres, in r²SCAN, %": {"Al": 15, "Mo": 85}, "the relaxed cells, in PBEsol": {"density, g/cm³": 4.7, "the perfect crystal's density, g/cm³": 4.21, "swelling over the perfect crystal with as many sites, % by volume (unsure by 0.5 points or more)": -0.2, "the largest principal strain of any cell against the perfect crystal, at equal volumes, % (unsure by up to 2 points)": 1.8, "rms move of the atoms from their sites, Å": 0.11, "shortest and typical distance from an atom of the first element to the nearest of the second, Å": {"Mo–Mo": [2.56, 2.85], "Mo–Al": [2.58, 2.67], "Al–Al": [2.59, 2.69]}}, "the first cell": {"vectors, Å": [[-9.724, 5.619, 8.759], [-9.747, -5.555, -8.825], [0.067, -11.32, 8.886]], "atoms, Å": [["Al", -7.24, -12.66, 4.42], ["Al", -6.52, -2.87, 2.3], ["Al", -8.04, -0.01, 6.58], ["Al", -7.31, -1.49, -0.05], ["Al", -8.1, -2.8, 6.59], ["Al", -16.98, -6.96, 4.28], ["Al", -6.47, -0.06, 2.17], ["Al", -7.22, -1.39, 8.86], ["Al", -5.67, -1.48, 6.52], ["Al", -8.88, -1.37, 2.19], ["Al", -9.74, -8.41, 4.5], ["Al", -8.99, 1.4, 2.2], ["Al", -10.52, 4.21, 6.55], ["Al", -9.77, -8.6, 8.77], ["Al", -10.57, 1.42, 6.6], ["Al", -9.71, -8.36, -4.47], ["Al", -8.86, -7.17, 11.03], ["Al", -9.71, 2.79, 8.84], ["Al", -8.11, 2.78, 6.57], ["Al", -11.36, -8.47, 11.04], ["Al", -12.18, -4.21, 4.46], ["Al", -11.41, -5.7, 11.04], ["Al", -3.21, -8.49, 6.61], ["Al", -12.15, -4.24, 8.77], ["Al", -3.24, -11.31, 6.69], ["Al", -12.11, -4.11, -4.47], ["Al", -11.3, -2.91, 11.01], ["Al", -2.39, -9.9, 8.91], ["Al", -10.53, -4.34, 15.39], ["Al", -4.07, -9.85, 2.29], ["Al", -12.14, -7.11, 13.3], ["Al", -1.64, -2.81, 2.22], ["Al", -12.82, -5.56, -2.23], ["Al", -2.44, -1.4, -0.05], ["Al", -3.28, -2.77, 6.57], ["Al", -12.16, -7.03, 4.36], ["Al", -11.34, -5.54, -6.66], ["Al", -12.08, -7.04, 0.08], ["Al", -10.46, -7.0, -2.2], ["Al", -4.03, -1.41, 2.23], ["Al", -14.69, 0.03, 4.45], ["Al", -4.1, -7.08, 2.26], ["Al", -5.57, -4.21, 6.59], ["Al", -4.8, -5.58, 0.01], ["Al", -5.69, -7.08, 6.66], ["Al", -14.51, -11.24, 4.36], ["Al", -4.02, -4.29, 2.27], ["Al", -4.82, -5.66, 8.9], ["Al", -3.23, -5.72, 6.64], ["Al", -6.45, -5.65, 2.26], ["Al", -4.95, -8.55, 4.44], ["Al", -4.1, 1.39, 2.16], ["Al", -15.22, -12.68, 6.62], ["Al", -4.81, -8.48, 8.79], ["Al", -15.38, -4.14, -2.25], ["Al", -14.7, -2.8, 4.4], ["Al", -13.66, -12.65, 2.25], ["Al", -14.59, -2.77, 0.02], ["Al", -12.87, -2.84, -2.24], ["Al", -6.38, -8.45, 11.04], ["Al", -6.46, -5.68, 11.03], ["Al", -17.75, -8.44, 6.54], ["Al", -7.23, -4.24, 8.78], ["Al", -8.07, -5.66, 15.41], ["Al", -7.26, -4.11, -4.54], ["Al", -16.14, -8.39, 2.22], ["Al", -17.02, -9.86, 8.8], ["Al", -15.36, -9.88, 6.59], ["Al", -8.84, -4.25, 11.02], ["Al", -7.22, -7.1, 13.3], ["Al", -16.22, -2.75, 2.17], ["Al", -7.99, -5.54, -2.34], ["Al", -17.02, -1.33, -0.15], ["Al", -7.98, -8.28, -2.2], ["Al", -7.29, -7.09, 4.37], ["Al", -16.22, 0.08, 2.13], ["Al", -7.24, -6.99, 0.01], ["Al", -18.65, -1.3, 2.09], ["Al", -9.76, 0.0, 4.46], ["Al", -8.91, -1.43, 11.0], ["Al", -10.46, -9.76, -2.2], ["Al", -9.69, -0.02, 8.74], ["Al", -0.78, -7.03, 6.62], ["Al", -9.67, -11.28, 4.37], ["Al", -18.56, -4.2, 2.16], ["Al", -9.71, -11.2, 0.07], ["Al", -17.81, -5.61, 6.54], ["Al", -1.56, -5.59, 2.25], ["Al", -9.68, -2.86, 13.27], ["Al", -8.91, -15.44, 2.12], ["Al", -10.46, -1.44, -2.25], ["Al", -9.73, -14.04, -0.1], ["Al", -9.65, -2.82, 4.36], ["Al", -8.86, -12.63, 2.14], ["Al", -9.68, -2.9, -0.05], ["Al", -11.33, -13.98, 2.2], ["Al", -2.44, -4.26, 4.51], ["Al", -11.37, -11.28, 2.21], ["Al", -12.78, -8.59, 6.71], ["Al", -12.14, -9.8, -0.08], ["Al", -12.8, -11.25, 6.69], ["Al", -12.24, 1.41, 4.38], ["Al", -11.29, -8.44, 2.22], ["Al", -13.73, -9.7, 2.19], ["Al", -11.25, -2.74, 2.22], ["Al", -12.94, -0.03, 6.65], ["Al", -12.17, -1.42, -0.03], ["Al", -13.0, -2.79, 6.64], ["Al", -2.42, -7.1, 4.37], ["Al", -11.37, 0.01, 2.24], ["Al", -12.11, -1.43, 8.9], ["Al", -10.55, -1.47, 6.61], ["Al", -13.83, -1.25, 2.21], ["Al", -4.85, -0.03, 4.41], ["Al", -13.73, -6.74, 2.19], ["Al", -15.37, -4.15, 6.59], ["Al", -15.38, -7.01, 6.59], ["Al", -4.85, -11.3, 4.47], ["Al", -14.57, -5.62, 8.85], ["Al", -12.96, -5.7, 6.62], ["Al", -15.96, -5.41, 2.13], ["Al", -14.51, -8.4, 4.49], ["Al", -13.91, -9.77, 11.1], ["Al", -5.72, -1.43, -2.16], ["Al", -14.53, -8.45, 8.8], ["Al", -5.74, -4.18, -2.2], ["Al", -13.91, -7.11, 11.08], ["Al", -4.86, -2.83, 0.09], ["Al", -3.28, -2.85, -2.13], ["Al", -17.04, -4.19, 4.41], ["Al", -6.5, -11.18, 2.29], ["Al", -8.1, -8.51, 6.73], ["Al", -7.3, -9.87, -0.01], ["Al", -8.15, -11.37, 6.68], ["Al", -7.28, 1.42, 4.31], ["Al", -7.27, -9.96, 8.96], ["Al", -5.71, -9.94, 6.71], ["Al", -8.87, -9.78, 2.27], ["Al", -9.65, -5.54, -4.44], ["Al", -8.9, -7.04, 2.23], ["Al", -10.47, -4.26, 6.64], ["Al", -9.69, -5.63, -0.06], ["Al", -10.55, -7.08, 6.63], ["Al", -9.69, -5.7, 13.14], ["Al", -8.81, -4.27, 2.24], ["Al", -9.7, -5.7, 8.89], ["Al", -8.07, -5.7, 6.64], ["Al", -11.29, -5.5, 2.27], ["Mo", -17.02, -7.04, 8.7], ["Mo", -7.36, -1.29, 4.39], ["Mo", -9.68, -8.42, 0.04], ["Mo", -9.75, 2.8, 4.38], ["Mo", -12.23, -4.25, 0.09], ["Mo", -2.4, -9.91, 4.47], ["Mo", -12.16, -7.03, 8.85], ["Mo", -12.1, -6.91, -4.41], ["Mo", -14.52, -11.22, 8.8], ["Mo", -4.79, -5.77, 4.47], ["Mo", -4.82, -8.43, 0.08], ["Mo", -14.51, -14.08, 4.42], ["Mo", -7.23, -4.25, 4.51], ["Mo", -7.22, -4.27, 0.03], ["Mo", -7.22, -4.29, 13.21], ["Mo", -15.28, -1.33, 6.65], ["Mo", -7.26, -7.09, 8.86], ["Mo", -17.1, -1.37, 4.21], ["Mo", -9.75, -0.1, 0.07], ["Mo", -0.01, -5.64, 4.43], ["Mo", -10.44, -4.28, -2.28], ["Mo", -8.17, -2.84, -2.35], ["Mo", -9.67, -2.86, 8.82], ["Mo", -9.66, -14.0, 4.23], ["Mo", -12.15, -9.99, 9.0], ["Mo", -10.43, -9.95, 6.51], ["Mo", -2.38, -4.22, 0.07], ["Mo", -12.15, -9.87, 4.33], ["Mo", -12.04, -12.63, 4.57], ["Mo", -2.39, -7.06, 8.79], ["Mo", -12.22, -1.42, 4.42], ["Mo", -14.48, -5.62, -0.19], ["Mo", -13.6, -3.87, 2.23], ["Mo", -4.87, -0.02, 0.01], ["Mo", -14.61, -5.63, 4.5], ["Mo", -4.86, -2.86, 4.35], ["Mo", -6.62, -14.01, 2.09], ["Mo", -14.56, -8.31, 0.04], ["Mo", -4.85, -2.75, -4.26], ["Mo", -6.49, -8.45, 2.08], ["Mo", -7.28, 1.42, 8.76], ["Mo", -7.4, -9.87, 4.61], ["Mo", -9.68, -5.71, 17.58], ["Mo", -9.7, -5.61, 4.45]]}, "notes_on_the_results": {"doubts": ["Above about 300 µΩ·cm, localisation and the functionals' too small gaps matter, so the true value may be far higher."]}, "run_times": ["relaxations with the learned potential PET-MAD, and not DFT, 4 runs (192 atoms): 19 to 34 s each on 4 vCPUs (Intel Xeon).", "PBEsol relaxation, in VASP, 6 runs (192 atoms): 255 to 2,196 s each on 32 vCPUs (AMD EPYC, Intel Xeon).", "r²SCAN single point with optical matrix elements, in VASP, 6 runs (192 atoms): 635 to 2,572 s each on 32 vCPUs (AMD EPYC, Intel Xeon).", "PBEsol single point with optical matrix elements, in VASP, 6 runs (192 atoms): 429 to 998 s each on 32 vCPUs (AMD EPYC, Intel Xeon).", "LDA single point with optical matrix elements, in VASP, 6 runs (192 atoms): 628 to 960 s each on 32 vCPUs (AMD EPYC, Intel Xeon)."]}